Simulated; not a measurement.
{"formula": "InZrSeS", "space_group": "R3m", "property": "orbital make-up of the electronic states", "method": {"name": "r²SCAN, with Löwdin's projections of the states", "program": "our DFT code", "known_error": "In our tests on 61 crystals, our DFT code and VASP agreed within 0.05 eV on a centre and 1 point on a share nine times in ten, but another choice of orbitals often changes a share by 10 to 60% of itself, and typically moves a centre by 0.1 eV, or by 0.3 for an early metal's d and 0.7 for a metal's p."}, "notes": ["Our DFT code projects the states on free atoms' orbitals, made orthogonal by Löwdin's method, and our own script averages over energy, so counts and shares are approximate.", "A shell's centre is the mean energy of the middle 80% of its filled states, over all its element's atoms, and its marks are the means around their 10% and 90% points. Its count includes its share of the bonds, so a formally empty shell has one too.", "Energies are from the Fermi level, and states are counted down to −17 eV. A shell may have gaps between its marks, so its centre is a mean and needn't be a level. Weight in a distant band can pull a mark far out, and the centre too.", "Densities of states are of both spins, and are converged to about 5%, except beside narrow peaks and in dips. Those at the Fermi level are averaged over about 0.1 eV, so beside a steep edge they take in its tail.", "The rest of the states lies in shells that aren't named, such as most elements' outer s, or in no orbital, as between the atoms. Most metals' empty p shells aren't projected on, so their neighbours' counts and shares take in part of that weight.", "These states are calculated without spin–orbit coupling, which would split In 5p and Se 4p."], "structure": {"cell": {"a": 3.658, "c": 25.557}, "sites": [["In", "3a", 0, 0, 0], ["Zr", "3a", 0, 0, 0.1583], ["Se", "3a", 0, 0, 0.557], ["S", "3a", 0, 0, 0.7664]], "relaxed_in": "r²SCAN", "starting_structure": "a calculated one from the Alexandria database"}, "values": {"filled_shells": {"In 5s": {"electrons_per_atom": 1.7, "centre_eV": -4.27, "lower_mark_eV": -6.8, "upper_mark_eV": -2.4}, "In 5p": {"electrons_per_atom": 1.2, "centre_eV": null, "lower_mark_eV": null, "upper_mark_eV": -0.2}, "Zr 4d": {"electrons_per_atom": 2.8, "centre_eV": null, "lower_mark_eV": null, "upper_mark_eV": -0.6}, "Se 4p": {"electrons_per_atom": 4.5, "centre_eV": -3.6, "lower_mark_eV": -5.4, "upper_mark_eV": -2.2}, "S 3p": {"electrons_per_atom": 4.6, "centre_eV": -4.25, "lower_mark_eV": -5.9, "upper_mark_eV": -2.5}}, "states_at_the_fermi_level_per_eV_per_atom": 0.51, "mean_states_per_eV_per_atom_in_ranges_from_the_fermi_level": {"−1.5 to 0 eV": 0.17, "−0.3 to 0 eV": 0.42, "0 to 0.3 eV": 0.5, "0 to 1.5 eV": 0.57}, "shares_at_the_fermi_level_percent": {"Zr 4d": 43, "In 5p": 37, "S 3p": 5, "Se 4p": 5, "In 5s": 4, "the rest": 6}, "states_at_the_fermi_level_per_eV_per_atom_of_its_element": {"In 5s": 0.08, "In 5p": 0.75, "Zr 4d": 0.88, "Se 4p": 0.1, "S 3p": 0.11}}, "ground_state": {"method": "r²SCAN", "program": "our DFT code", "energy_above_hull_meV_per_atom": 80, "magnetic_order": "none"}, "notes_on_the_results": {"notes": ["Part of In 5p lies far down, among the s bands, which pull its lower mark down to −10.7 eV, and can pull its centre too, which comes out at −3.76 eV, so neither is given as a value.", "Part of Zr 4d lies far down, among the s bands, which pull its lower mark down to −10.1 eV, and can pull its centre too, which comes out at −3.92 eV, so neither is given as a value.", "Within 1.5 eV of the Fermi level the density of states, per eV and atom and averaged over about 0.1 eV, is highest (0.82) at +0.85 eV. Within 1.5 eV of the Fermi level it is lowest (0.006) at −1.20 eV."]}, "run_times": {"this_property": ["Our DFT code, r²SCAN single point with density of states (4 atoms, 11×11×11 k-mesh, 21×21×21 k-mesh for the density of states): 19 s on 16 vCPUs (AMD EPYC)."]}}